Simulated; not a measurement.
{"what": "Modifying a surface, as before an etch: O replaced by 2 Cl, on bare rutile TiO₂(110)", "coverage": "6 exchanges in the cell, which is 5.2 per nm², or 1 for each (1×1) cell of the unreconstructed face", "series": "The coverage changes, through 1, 2, 3, 4, 6 and 9 in the cell.", "method": "Plane-wave PAW DFT in our DFT code, with a smooth cutoff centred on 570 eV, a Γ-centred 2×2 mesh, a dipole correction, and Gaussian smearing of 0.02 eV, extrapolated to zero. Slabs and gases were relaxed in r²SCAN+rVV10. RPBE, rev-vdW-DF2 and HSE06 are single points on the r²SCAN+rVV10 structures and lattice, and of those only rev-vdW-DF2 has dispersion. The cell keeps the untreated lattice, so a modified layer can be strained. Energies have no zero-point, thermal or spin–orbit terms, and none is a barrier. Each slab's energy had a search for lower electronic states, spin-polarised ones included (a lighter one in HSE06). Each gas is the lowest of a few shapes, in each functional's own lowest spin, which needn't be the measured ground state.", "starting_surface": "Ti₃₆H₁₂O₇₈, over 114.8 Å². The slab was cut from the bulk crystal, with 3 trilayers, of which the lowest is held. Its back has split water, which stands in for the crystal below. Binding on this face swings with the number of layers. On the bare slab, split water is bound about 0.1 eV (8%) more strongly than the mean for six and seven layers, and NH₃ within 2% of it. The slab's highest filled level lies in its lower half, about 0.3 eV inside the upper half's gap.", "search": "Basin hopping with short anneals, on the learned potentials PET-MAD-XS and PET-MAD-S (1.6), which have no spin, tried 20,499 structures, with the added atoms on the surface, in its bonds and beneath it. From the lowest, 200 more were tried on another learned potential. The lowest structures at a lower coverage (repeated at other sites), at a neighbouring coverage (after a further search) and with other added elements were also tried here, first on a learned potential. The surface's own atoms could move, but none was added or lost beyond the exchange, which fixes only the net composition. A structure didn't count if a molecule had come off, if two like added atoms had bonded, if one lay among the held atoms, or if it stood over 6 Å above the starting top. DFT calculated 19 of them and relaxed 9, with PET-MAD-S choosing the optimiser's steps. The lowest in this cell needn't be the real surface's form, nor one that it can reach.", "known_errors": "This surface's values haven't been checked against measurements. On elemental metals, r²SCAN+rVV10 overbound 14 measured adatoms by a mean 12% of their bonds (0.41 eV), and RPBE erred by 5%. Against nine measured enthalpies of reactions among main-group gases, the bare electronic energies were off by a mean 2% (0.16 eV) in r²SCAN+rVV10, 8% in RPBE, 5% in rev-vdW-DF2 and 2% in HSE06. Against four of tungsten's fluorides, which also lack spin–orbit coupling, r²SCAN+rVV10 overbound by a mean 7% (0.9 eV). Removal energies haven't been checked against measurements, and aren't etch rates. They can jump by several eV between coverages, with how well the hole heals. Of about 1,600 whose remaining atoms another calculation also reached, a fifth were over 10% lower with the rest in its lowest known form. RPBE's removal energies can be far below the others'. In one test each on Si, TiN and HfO₂, relaxing the slabs in RPBE at its own volume raised them by 1, 5 and 19% (up to 0.65 eV), which closed under a fifth of that difference. A second search, twice as hard and from another seed, ended over 0.05 eV a cell above or below the first in 3 of 78 plain overlayers, and in 33 of 76 rebuilt layers. Those 33 differed by a median 3% of the mean reaction energy (0.04 eV), and four by over 10%. On the same structures and one k-point, VASP differed from our DFT code by a mean 0.7% in both 173 reaction energies (0.01 eV) and 100 removal energies (0.03 eV). Lower structures can still have been missed. A rebuilt layer's shift of levels depends on the structure that its search ended in, which all the methods share. In 76 such layers a second search moved it by a mean 22% (0.24 eV) in r²SCAN+rVV10, and by up to 2 eV, with a change of sign. It moved 78 plain overlayers' shifts by a mean 4%, and seven of those by 0.05 to 0.5 eV.", "lowest_structure_in_r²SCAN+rVV10": "Back bonds broken in the cell, besides those of the atoms that were exchanged: 3. Added atoms that lie beneath a neighbour: 0. Atoms other than H, N, O, S and halogens that lie over 1.2 Å from the starting places that they best match: 3 Ti (up to 2.5 Å; 2 lifted by over 1.5 Å, and at most 2.1). New bonds among the surface's own atoms: 1 Ti–O.", "reaction_energies_eV (negative is downhill)": [{"reaction": "O(surface) + 2 HCl(g) → 2 Cl(surface) + H₂O(g)", "mean_from_the_starting_surface": {"r²SCAN+rVV10": -0.64, "RPBE": -0.06, "rev-vdW-DF2": -0.56, "HSE06": -0.36}, "methods_on_its_sign": "they agree", "mean_from_4_to_6_in_the_cell": {"r²SCAN+rVV10": 0.01, "RPBE": -0.04, "rev-vdW-DF2": -0.04, "HSE06": 0.07}}, {"reaction": "O(surface) + Cl₂(g) → 2 Cl(surface) + 1/2 O₂(g)", "mean_from_the_starting_surface": {"r²SCAN+rVV10": -0.08, "RPBE": 0.48, "rev-vdW-DF2": 0.14, "HSE06": 0.3}, "methods_on_its_sign": "they disagree"}], "taking_off_an_atom": {"about": "The energy to take one atom of the surface into the gas, alone or with ligands from within 5 Å. PET-MAD-S ranked up to 12 unlike atoms that have enough within that reach, mostly with only their own and the nearest others, and DFT relaxed what the easiest of those left behind. That had no further search, so each value is an upper bound on its reaction's energy in this cell. A lone atom was taken from a modified site. Bonds and moves are net changes, since a like atom can drop into the hole. Only these products were tried.", "from_this_surface": [{"leaves_as": "TiCl₄(g)", "its_unpaired_electrons_in_r²SCAN+rVV10": 0, "energy_eV": {"r²SCAN+rVV10": 3.14, "RPBE": -0.65, "rev-vdW-DF2": 2.5, "HSE06": 1.47}, "methods_on_the_sign": "they disagree, though the two with dispersion agree", "bonds_cut": {"Ti–O": 2, "Ti–Cl": 6}, "net_bonds_gained_by_the_rest": {"Ti–O": -1}, "its_ligands": "It had 4 of its 4 ligands, but by the net change it left 2 of those behind, and took 2 from other atoms.", "atoms_tried": 7, "largest_move_of_the_rest_Å": 2.48}]}, "the_modified_layer": {"about": "All in r²SCAN+rVV10, as means over each group. For the surface's own atoms, two numbers are the values before and after the modification. Bonds are judged by distance. A back bond joins two of the starting surface's atoms, other than H and terminal groups, and counts as broken once it's 25% longer or another atom has gone into it. ICOHP (more negative for a stronger covalent bond, and not a bond energy) and the bond order ICOBI come from our DFT code's own, still provisional projection, and compare only between bonds of the same elements. Bader's charges are left out where their basins are in doubt. Löwdin's depend on the projection, and show only trends.", "added_atoms": [{"atoms": "7 Cl, bonded to 2 Ti", "height_over_those_Å": 1.21, "Bader_charge_e": -0.59, "Löwdin_charge_e": -0.29, "Cl–Ti": {"length_Å": 2.445, "range_Å": [2.34, 2.55], "ICOHP_eV": -2.76, "ICOBI": 0.49}}, {"atoms": "4 Cl, bonded to 1 Ti", "height_over_those_Å": 2.18, "Bader_charge_e": -0.5, "Löwdin_charge_e": -0.25, "Cl–Ti": {"length_Å": 2.217, "ICOHP_eV": -4.81, "ICOBI": 1.05}}, {"atoms": "1 Cl, bonded to 3 Ti", "height_over_those_Å": 1.08, "Bader_charge_e": -0.66, "Löwdin_charge_e": -0.37, "Cl–Ti": {"length_Å": 2.644, "range_Å": [2.6, 2.67], "ICOHP_eV": -1.77, "ICOBI": 0.29}}], "lowest_and_highest_added_atom_over_the_starting_top_Å": [-2.26, 3.16], "mean_distance_to_the_nearest_like_added_atom_Å": {"Cl": 3.22}, "the_surface's_atoms": [{"atoms": "10 Ti, bonded to 1 Cl of the added atoms", "rise_Å": -0.07, "Bader_charge_e": [2.33, 2.31], "change_of_Löwdin_charge_e": -0.06, "back_bonds_an_atom": {"before": 5.5, "kept": 4.8, "lost_in_the_exchange": 0.7}, "kept_back_bonds": {"to": "O", "length_Å": [1.961, 1.932], "ICOHP_eV": [-4.24, -4.51], "ICOBI": [0.634, 0.676]}}, {"atoms": "1 Ti, bonded to 3 Cl of the added atoms", "rise_Å": 1.42, "Bader_charge_e": [2.33, 2.2], "change_of_Löwdin_charge_e": -0.18, "back_bonds_an_atom": {"before": 5.0, "kept": 2.0, "broken": 1.0, "lost_in_the_exchange": 2.0, "new": {"O": 1.0}}, "kept_back_bonds": {"to": "O", "length_Å": [1.942, 1.956], "ICOHP_eV": [-4.32, -3.98], "ICOBI": [0.657, 0.632]}}, {"atoms": "2 lifted Ti, bonded to 4 Cl of the added atoms", "rise_Å": 2.08, "Bader_charge_e": [2.34, 2.16], "change_of_Löwdin_charge_e": -0.23, "back_bonds_an_atom": {"before": 6.0, "kept": 2.0, "broken": 1.0, "lost_in_the_exchange": 3.0}, "kept_back_bonds": {"to": "O", "length_Å": [1.92, 1.934], "ICOHP_eV": [-4.78, -4.79], "ICOBI": [0.727, 0.785]}}], "broken_back_bonds_in_the_cell": 3}, "levels_eV": {"about": "The edges are the highest filled and lowest empty levels on the mesh, from the vacuum over the top face. The whole slab's are often states of its untreated back, so the upper half's take only levels with a third or more of their weight above about the starting slab's middle, and can jump by 1 eV or more as a level crosses that share. They are a thin slab's, which may be surface states, and aren't the bulk's ionisation energy or electron affinity.", "edges": {"r²SCAN+rVV10": {"before": {"whole_slab": [-7.53, -5.29], "upper_half": [-7.93, -5.29]}, "after": {"whole_slab": [-8.41, -6.32], "upper_half": [-8.41, -6.14]}}, "HSE06": {"before": {"whole_slab": [-8.27, -4.87], "upper_half": [-8.65, -4.87]}, "after": {"whole_slab": [-9.01, -5.92], "upper_half": [-9.01, -5.72]}}}, "rise_of_the_vacuum_level_over_the_held_atoms'_potential": {"r²SCAN+rVV10": 1.1, "RPBE": 1.17, "rev-vdW-DF2": 0.99, "HSE06": 1.11}}, "other_structures": {"others_that_r²SCAN+rVV10_relaxed_to_within_0.01_to_0.2_eV_a_cell": 0, "some_with_other_sites_or_bonds (which needn't be the next lowest)": [{"r²SCAN+rVV10_energy_above_this_one_eV_a_cell": 0.86, "added_atoms": "6 Cl bonded to 1 Ti; 6 Cl bonded to 2 Ti. Broken bonds of the surface's own: 0."}]}, "structure": {"about": "Relaxed in r²SCAN+rVV10, in Cartesian Å, and without its 60 deepest atoms.", "cell": [[10.972, 0.0, 0.0], [3.312, 10.46, 0.0], [0.0, 0.0, 30.0]], "added": ["Cl 4.13 8.10 15.24", "Cl 11.54 5.49 15.23", "Cl 5.54 2.44 14.26", "Cl 11.98 8.62 13.41", "Cl 9.26 6.76 13.25", "Cl 0.29 0.20 13.25", "Cl 2.87 6.09 12.95", "Cl 7.63 9.64 12.62", "Cl 9.02 2.62 12.62", "Cl 5.76 5.11 12.48", "Cl 2.92 3.03 12.48", "Cl 3.01 5.88 9.82"], "others": ["Ti 3.64 8.32 13.10", "Ti 11.47 6.03 13.10", "O 5.16 8.05 12.28", "O 11.27 4.49 12.27", "Ti 5.38 2.65 12.06", "O 6.51 1.11 11.94", "O 2.87 8.72 11.17", "O 11.33 6.88 11.17", "O 7.52 7.05 10.88", "O 11.52 1.94 10.88", "O 9.99 8.90 10.87", "O 9.00 0.15 10.87", "Ti 10.52 3.61 10.82", "Ti 6.23 8.50 10.82", "Ti 12.00 8.60 10.82", "O 9.08 5.06 10.79", "O 5.28 10.32 10.79", "O 4.37 1.57 10.78", "O 6.72 3.29 10.78", "Ti 10.90 0.09 10.73", "Ti 9.47 7.08 10.73", "Ti 8.83 10.42 10.70", "Ti 7.90 1.71 10.70", "Ti 7.29 5.11 10.65", "Ti 2.46 1.57 10.65", "O 7.60 9.54 9.58", "O 9.12 2.62 9.58", "O 6.74 0.80 9.48", "O 5.33 7.86 9.45", "O 11.40 4.28 9.45", "O 11.97 8.64 8.94", "O 3.31 10.45 8.88", "O 9.55 6.98 8.88", "O 7.10 5.25 8.84", "O 2.39 1.80 8.84", "O 4.76 3.51 8.74", "Ti 9.08 2.63 7.60", "Ti 7.60 9.59 7.60", "Ti 5.25 7.81 7.60", "Ti 11.48 4.34 7.60", "Ti 2.89 6.06 7.58", "Ti 5.91 4.28 7.57", "Ti 3.67 2.64 7.57", "O 7.15 2.74 7.57", "O 4.76 1.00 7.57", "O 11.91 6.24 7.56", "O 3.30 7.98 7.56", "Ti 13.14 9.55 7.55", "Ti 10.75 7.80 7.55", "O 9.57 9.41 7.55", "O 8.64 0.69 7.55", "O 5.70 9.75 7.55", "O 9.49 4.49 7.55", "O 7.21 7.69 7.51", "O 11.00 2.43 7.51", "Ti 6.73 0.81 7.51", "O 4.83 5.95 7.46", "O 2.41 4.18 7.46", "Ti 8.32 6.08 7.44", "Ti 1.23 0.89 7.44"]}, "second_code": {"method": "r²SCAN+rVV10 single points on the same structures, in our DFT code and in VASP (600 eV), in eV. Both use one k-point, so they compare the codes and aren't converged values.", "O(surface) + 2 HCl(g) → 2 Cl(surface) + H₂O(g)": {"our DFT code": -0.66, "VASP": -0.62}, "taking off TiCl₄(g)": {"our DFT code": 3.13, "VASP": 3.14}}, "run_times": ["r²SCAN+rVV10 relaxation of the starting surface in our DFT code, with other functionals' single points (126 atoms): 2,396 s on 16 vCPUs (Intel Xeon).", "r²SCAN+rVV10 relaxations of a gas in our DFT code, with other functionals' single points, 5 runs (2 to 5 atoms): 93 to 800 s each on 8 vCPUs (AMD EPYC).", "relaxations with the treatment undone, on the learned potential PET-MAD-S (1.6): 161 s on 16 vCPUs (AMD EPYC).", "HSE06 single points in our DFT code, from r²SCAN+rVV10's states, 2 runs (126 to 132 atoms): 1,237 to 1,803 s each on 32 vCPUs (Intel Xeon).", "basin hopping on the learned potentials PET-MAD-XS and PET-MAD-S (1.6), 3 runs (132 atoms): 3,226 to 4,089 s each on 16 vCPUs (AMD EPYC, Intel Xeon).", "relaxations with a learned potential, and not DFT, 4 runs (132 atoms): 1 to 30 s each on one shared H100.", "r²SCAN+rVV10 relaxations of a coverage's candidates in our DFT code, with other functionals' single points (132 atoms): 6,966 s on 16 vCPUs (AMD EPYC 9755).", "r²SCAN+rVV10 relaxations of the surfaces that products leave behind, in our DFT code, with other functionals' single points (127 atoms): 1,274 s on 16 vCPUs (AMD EPYC).", "single point with r²SCAN+rVV10 in our DFT code, 3 runs (126 to 132 atoms): 89 to 167 s each on 16 vCPUs (AMD EPYC, Intel Xeon)."]}